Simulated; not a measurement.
{"material": "amorphous Ta₁O₁.₈₂N₀.₄₅ on Si", "family": "amorphous insulators on silicon, germanium and other cubic channels", "design": {"channel": "Si", "host": "Ta", "guest": null, "share": 0.1, "nitrogen": 0.2}, "what": "one periodic stack of amorphous Ta₁O₁.₈₂N₀.₄₅ and Si(001), with two interfaces", "formula": "Ta34N18O74Si88", "method": "A stack is periodic, with two abrupt interfaces on Si(001), and has no native oxide, interlayer, hydrogen or fixed charge. The insulator has just enough extra anions to take the electrons of the faces' cut bonds. The insulator was melted and quenched between the faces by the learned potential PET-MAD, with every mass set to 25 u, under restraints that keep the channel whole, its back bonds free of anions, the anions apart and the film unpolarised. Then r²SCAN relaxed it for up to about eight steps at one k-point, with the channel's inner planes held, and lined up the two sides by the potentials at their atoms. The insulator's edges are medians over 6 cells of the glass alone, which PET-MAD quenched and r²SCAN relaxed. They are from PBE0 with 1/ε∞ of exact exchange, in one snapshot of PET-MAD's zero-point and 300 K vibrations. The channel's edges are HSE06's at r²SCAN's lattice, with the valence edge raised as spin–orbit coupling raises r²SCAN's. The code is our DFT code, but for the channel's lattice and spin–orbit shift and the glass's ε∞, which are VASP's.", "check_against_measurements": {"summary": "This method failed its check, against internal photoemission from one group on 12 channels and photoemission from seven groups on silicon. Between channels, a change in the insulator's conduction edge over the channel's valence edge was 0.68 eV off (root mean square), where 0.5 was allowed and predicting no change gives 0.70. A change of insulator was 0.69 eV off for electrons, against 0.64, and 0.87 for holes, against 0.92. Without silica, both were about twice as far off as predicting no change. Against internal photoemission, the conduction edges of insulators other than silica lay 0.5 eV too low on silicon, on average, and 0.5 eV too high on germanium. Barriers for holes were 0.7 eV too high on average, and Al₂O₃'s and HfO₂'s on silicon 0.9 to 2.3 eV too high. Nine of the alloy channels weren't compared, SiGe among them. The channel's gap, which the barrier for electrons subtracts, is unchecked, as are the density, the permittivity and the bonds.", "properties": {}}, "caveats": ["The potential feels no long-range field, and it sets where the ions near the interface end up, and so the interface's dipole. Melting eight pairs again in r²SCAN moved their mean barriers by up to 0.7 eV, and the standard errors leave that out.", "A stack has a gap if r²SCAN gives it over 0.3 eV at its one k-point. The others are averaged in, and the mean is unsound if they are the majority.", "By our own rule, a cell is partly crystallised if its cations' strongest Bragg peak is over half a perfect crystal's. Glassy ones have 0.15 to 0.4 of it, and some lie between.", "The hybrid's gaps of these glasses can miss those of real films by about 2 eV either way. Silica's is 9.9 eV against a measured 8.9 (Afanas'ev and Stesmans, 2000)."], "against_photoemission": "This very pair wasn't compared. In the check's Ta₂O₅ on Si, the barrier for holes is 0.53 eV above one group's measured value. Nitrogen moves the valence edge, and this design may miss by another amount.", "this_stack": {"electron_barrier_ev": 0.552, "hole_barrier_ev": 2.507, "r2scan_gap_at_one_k_point_ev": 0.821}, "mean_of_all_stacks": {"electron_barrier_ev": 0.423, "hole_barrier_ev": 2.636, "percent_with_a_gap": 70.0}, "partly_crystallised": false, "strongest_bragg_peak_of_the_cations": 0.24, "mean_atom_of_the_channel_faces": {"bonds_to_insulator_anions": 2.0, "bonds_to_insulator_cations": 0.0, "bonds_along_the_face": 0.0, "share_with_under_four_bonds": 0.0}, "largest_force_left_ev_angstrom": 0.095, "quench_ps": 13.8, "structure_from_learned_potential": {"lattice_angstrom": [[10.88, 0.0, 0.0], [0.0, 10.88, 0.0], [0.0, 0.0, 31.414]], "sites_fractional": [["Si", 0.0189, 0.0171, 0.4321], ["Si", 0.2274, 0.224, 0.4318], ["Si", 0.9762, 0.4721, 0.4346], ["Si", 0.2756, 0.7698, 0.4331], ["Si", 0.4687, 0.9909, 0.4343], ["Si", 0.7767, 0.2706, 0.4396], ["Si", 0.5281, 0.5262, 0.4304], ["Si", 0.7373, 0.7233, 0.4281], ["Si", 0.1248, 0.3748, 0.3914], ["Si", 0.3696, 0.1236, 0.3871], ["Si", 0.1252, 0.8707, 0.3906], ["Si", 0.3796, 0.6282, 0.3891], ["Si", 0.6317, 0.3709, 0.3927], ["Si", 0.8739, 0.1284, 0.3919], ["Si", 0.6247, 0.8819, 0.3935], ["Si", 0.8758, 0.6124, 0.3872], ["Si", 0.0, 0.2506, 0.3471], ["Si", 0.246, 0.9962, 0.3453], ["Si", 0.9997, 0.7468, 0.3471], ["Si", 0.2503, 0.5006, 0.3478], ["Si", 0.502, 0.2508, 0.3478], ["Si", 0.7496, 0.0026, 0.3483], ["Si", 0.5037, 0.7557, 0.3469], ["Si", 0.7471, 0.4935, 0.3453], ["Si", 0.125, 0.125, 0.303], ["Si", 0.375, 0.375, 0.303], ["Si", 0.125, 0.625, 0.303], ["Si", 0.375, 0.875, 0.303], ["Si", 0.625, 0.125, 0.303], ["Si", 0.875, 0.375, 0.303], ["Si", 0.625, 0.625, 0.303], ["Si", 0.875, 0.875, 0.303], ["Si", 0.0, 0.0, 0.2597], ["Si", 0.25, 0.25, 0.2597], ["Si", 0.0, 0.5, 0.2597], ["Si", 0.25, 0.75, 0.2597], ["Si", 0.5, 0.0, 0.2597], ["Si", 0.75, 0.25, 0.2597], ["Si", 0.5, 0.5, 0.2597], ["Si", 0.75, 0.75, 0.2597], ["Si", 0.125, 0.375, 0.2165], ["Si", 0.375, 0.125, 0.2165], ["Si", 0.125, 0.875, 0.2165], ["Si", 0.375, 0.625, 0.2165], ["Si", 0.625, 0.375, 0.2165], ["Si", 0.875, 0.125, 0.2165], ["Si", 0.625, 0.875, 0.2165], ["Si", 0.875, 0.625, 0.2165], ["Si", 0.0, 0.25, 0.1732], ["Si", 0.25, 0.0, 0.1732], ["Si", 0.0, 0.75, 0.1732], ["Si", 0.25, 0.5, 0.1732], ["Si", 0.5, 0.25, 0.1732], ["Si", 0.75, 0.0, 0.1732], ["Si", 0.5, 0.75, 0.1732], ["Si", 0.75, 0.5, 0.1732], ["Si", 0.125, 0.125, 0.1299], ["Si", 0.375, 0.375, 0.1299], ["Si", 0.125, 0.625, 0.1299], ["Si", 0.375, 0.875, 0.1299], ["Si", 0.625, 0.125, 0.1299], ["Si", 0.875, 0.375, 0.1299], ["Si", 0.625, 0.625, 0.1299], ["Si", 0.875, 0.875, 0.1299], ["Si", 0.0031, 0.9976, 0.0867], ["Si", 0.253, 0.2424, 0.0874], ["Si", 0.9963, 0.5093, 0.088], ["Si", 0.2467, 0.7508, 0.0858], ["Si", 0.4957, 0.0038, 0.0828], ["Si", 0.7448, 0.2488, 0.0866], ["Si", 0.5077, 0.4963, 0.0863], ["Si", 0.7433, 0.753, 0.084], ["Si", 0.1303, 0.3814, 0.0519], ["Si", 0.3559, 0.1163, 0.0364], ["Si", 0.119, 0.8724, 0.04], ["Si", 0.383, 0.6275, 0.0468], ["Si", 0.617, 0.361, 0.0394], ["Si", 0.8721, 0.1206, 0.0466], ["Si", 0.6218, 0.8817, 0.0376], ["Si", 0.8734, 0.6283, 0.041], ["Si", 0.994, 0.2658, 0.013], ["Si", 0.2431, 0.9682, 0.9868], ["Si", 0.973, 0.7759, 0.9953], ["Si", 0.2742, 0.4815, 0.0088], ["Si", 0.4557, 0.2646, 0.9937], ["Si", 0.7732, 0.993, 0.996], ["Si", 0.4649, 0.7728, 0.9985], ["Si", 0.7798, 0.4638, 0.0047], ["Ta", 0.9221, 0.4299, 0.5268], ["O", 0.9898, 0.4977, 0.7555], ["Ta", 0.9211, 0.4863, 0.8097], ["O", 0.6269, 0.3037, 0.8066], ["Ta", 0.1301, 0.6204, 0.5198], ["N", 0.1045, 0.8729, 0.7219], ["O", 0.9404, 0.2786, 0.5586], ["Ta", 0.3136, 0.6268, 0.7369], ["O", 0.0074, 0.1524, 0.6523], ["O", 0.5349, 0.0642, 0.776], ["O", 0.0156, 0.8043, 0.649], ["O", 0.7479, 0.7309, 0.9208], ["O", 0.58, 0.1108, 0.8594], ["Ta", 0.0988, 0.1666, 0.9203], ["O", 0.0889, 0.1972, 0.9807], ["Ta", 0.2949, 0.7389, 0.8296], ["Ta", 0.2091, 0.9527, 0.7641], ["O", 0.6715, 0.1629, 0.7071], ["Ta", 0.11, 0.9184, 0.8801], ["O", 0.7551, 0.4701, 0.7928], ["O", 0.0967, 0.0993, 0.5889], ["O", 0.5714, 0.5667, 0.8884], ["O", 0.9712, 0.9653, 0.4774], ["O", 0.638, 0.7924, 0.6129], ["O", 0.4415, 0.7545, 0.857], ["O", 0.7798, 0.5039, 0.5398], ["O", 0.9437, 0.2889, 0.7191], ["O", 0.962, 0.6478, 0.8261], ["O", 0.2654, 0.5935, 0.7969], ["N", 0.7444, 0.5416, 0.627], ["O", 0.0116, 0.4949, 0.9129], ["O", 0.5904, 0.066, 0.6304], ["Ta", 0.9084, 0.1386, 0.5974], ["O", 0.205, 0.857, 0.5983], ["Ta", 0.4971, 0.1028, 0.7161], ["O", 0.876, 0.8863, 0.984], ["N", 0.5526, 0.3412, 0.6284], ["O", 0.2256, 0.7075, 0.4766], ["Ta", 0.3724, 0.1505, 0.5191], ["O", 0.5435, 0.9153, 0.9144], ["Ta", 0.6606, 0.9179, 0.6524], ["N", 0.8808, 0.3704, 0.4621], ["O", 0.8151, 0.2622, 0.637], ["Ta", 0.6895, 0.6354, 0.5818], ["O", 0.8111, 0.7426, 0.5541], ["O", 0.2852, 0.2536, 0.479], ["N", 0.8959, 0.0255, 0.7313], ["O", 0.5381, 0.9425, 0.6968], ["O", 0.1226, 0.1213, 0.4426], ["O", 0.7178, 0.9473, 0.5101], ["O", 0.1928, 0.5256, 0.7144], ["Ta", 0.6437, 0.0948, 0.5218], ["O", 0.4995, 0.0676, 0.5597], ["Ta", 0.7013, 0.3922, 0.6515], ["O", 0.6959, 0.7608, 0.8436], ["O", 0.455, 0.5365, 0.7301], ["N", 0.1735, 0.9924, 0.9361], ["Ta", 0.1231, 0.9444, 0.5581], ["Ta", 0.4811, 0.1942, 0.6107], ["N", 0.3599, 0.3848, 0.9772], ["O", 0.2812, 0.509, 0.9048], ["N", 0.2165, 0.2658, 0.8913], ["O", 0.3008, 0.1951, 0.5944], ["Ta", 0.8483, 0.1537, 0.6963], ["Ta", 0.6404, 0.4495, 0.8513], ["O", 0.9472, 0.2524, 0.9142], ["O", 0.2447, 0.0188, 0.5253], ["O", 0.6308, 0.6283, 0.4451], ["Ta", 0.5867, 0.0825, 0.9195], ["O", 0.4669, 0.4734, 0.4739], ["Ta", 0.8469, 0.3985, 0.9167], ["N", 0.4873, 0.0791, 0.4796], ["Ta", 0.1469, 0.2155, 0.8245], ["Ta", 0.8723, 0.8564, 0.5159], ["O", 0.2984, 0.7271, 0.6848], ["Ta", 0.1932, 0.1634, 0.6419], ["Ta", 0.0957, 0.3783, 0.7262], ["O", 0.2233, 0.0061, 0.6613], ["O", 0.354, 0.8652, 0.9822], ["O", 0.0286, 0.5322, 0.5613], ["N", 0.4625, 0.2909, 0.5456], ["N", 0.0704, 0.0838, 0.8633], ["O", 0.5356, 0.5203, 0.806], ["O", 0.7089, 0.3211, 0.8917], ["N", 0.724, 0.074, 0.954], ["O", 0.1863, 0.7284, 0.882], ["N", 0.4726, 0.2053, 0.9427], ["Ta", 0.8374, 0.7135, 0.8687], ["O", 0.7124, 0.2021, 0.4804], ["O", 0.7486, 0.4952, 0.9552], ["Ta", 0.177, 0.8383, 0.666], ["O", 0.9338, 0.9805, 0.5608], ["O", 0.3226, 0.18, 0.8214], ["O", 0.333, 0.0406, 0.7369], ["O", 0.0321, 0.7281, 0.9503], ["O", 0.7462, 0.1359, 0.5677], ["O", 0.2708, 0.5269, 0.537], ["O", 0.474, 0.2804, 0.7497], ["Ta", 0.4356, 0.4643, 0.5327], ["N", 0.8111, 0.5189, 0.8696], ["O", 0.0532, 0.7898, 0.5312], ["O", 0.3954, 0.1682, 0.6672], ["O", 0.8246, 0.7644, 0.4676], ["O", 0.3747, 0.877, 0.4461], ["N", 0.0331, 0.5319, 0.4812], ["O", 0.3275, 0.7934, 0.7678], ["O", 0.8944, 0.3632, 0.9885], ["O", 0.0139, 0.3445, 0.8289], ["O", 0.1793, 0.3172, 0.771], ["Ta", 0.1378, 0.6002, 0.924], ["O", 0.9517, 0.8486, 0.877], ["Ta", 0.3605, 0.3501, 0.9118], ["Ta", 0.5791, 0.741, 0.901], ["Ta", 0.5767, 0.422, 0.7583], ["O", 0.1878, 0.5724, 0.9799], ["O", 0.7597, 0.8141, 0.6941], ["O", 0.5107, 0.7037, 0.9553], ["O", 0.6824, 0.4304, 0.7106], ["Ta", 0.4965, 0.1864, 0.8146], ["N", 0.537, 0.5736, 0.5604], ["Ta", 0.9109, 0.8928, 0.6925], ["N", 0.8289, 0.0041, 0.6482], ["N", 0.2062, 0.8967, 0.8266], ["O", 0.4731, 0.3471, 0.866], ["O", 0.1749, 0.3041, 0.6766], ["O", 0.1165, 0.0917, 0.7822]]}, "structure_after_r2scan": {"lattice_angstrom": [[10.88, 0.0, 0.0], [0.0, 10.88, 0.0], [0.0, 0.0, 31.414]], "sites_fractional": [["Si", 0.0224, 0.0206, 0.4323], ["Si", 0.2288, 0.2262, 0.4297], ["Si", 0.9779, 0.4773, 0.4333], ["Si", 0.2774, 0.7734, 0.4323], ["Si", 0.4691, 0.9924, 0.4329], ["Si", 0.779, 0.2761, 0.4385], ["Si", 0.5299, 0.5304, 0.4299], ["Si", 0.737, 0.7262, 0.4269], ["Si", 0.1259, 0.3785, 0.3911], ["Si", 0.3709, 0.1251, 0.3861], ["Si", 0.1257, 0.8731, 0.3908], ["Si", 0.3803, 0.6303, 0.3891], ["Si", 0.6317, 0.3738, 0.3928], ["Si", 0.8758, 0.1303, 0.3925], ["Si", 0.6258, 0.8848, 0.3932], ["Si", 0.8766, 0.6163, 0.3867], ["Si", 0.0013, 0.2515, 0.3469], ["Si", 0.2464, 0.9969, 0.345], ["Si", 0.0013, 0.7492, 0.3466], ["Si", 0.2521, 0.5025, 0.3472], ["Si", 0.5033, 0.2526, 0.3472], ["Si", 0.7516, 0.0043, 0.348], ["Si", 0.5047, 0.7569, 0.3466], ["Si", 0.7481, 0.4951, 0.345], ["Si", 0.125, 0.125, 0.303], ["Si", 0.375, 0.375, 0.303], ["Si", 0.125, 0.625, 0.303], ["Si", 0.375, 0.875, 0.303], ["Si", 0.625, 0.125, 0.303], ["Si", 0.875, 0.375, 0.303], ["Si", 0.625, 0.625, 0.303], ["Si", 0.875, 0.875, 0.303], ["Si", 0.0, 0.0, 0.2597], ["Si", 0.25, 0.25, 0.2597], ["Si", 0.0, 0.5, 0.2597], ["Si", 0.25, 0.75, 0.2597], ["Si", 0.5, 0.0, 0.2597], ["Si", 0.75, 0.25, 0.2597], ["Si", 0.5, 0.5, 0.2597], ["Si", 0.75, 0.75, 0.2597], ["Si", 0.125, 0.375, 0.2165], ["Si", 0.375, 0.125, 0.2165], ["Si", 0.125, 0.875, 0.2165], ["Si", 0.375, 0.625, 0.2165], ["Si", 0.625, 0.375, 0.2165], ["Si", 0.875, 0.125, 0.2165], ["Si", 0.625, 0.875, 0.2165], ["Si", 0.875, 0.625, 0.2165], ["Si", 0.0, 0.25, 0.1732], ["Si", 0.25, 0.0, 0.1732], ["Si", 0.0, 0.75, 0.1732], ["Si", 0.25, 0.5, 0.1732], ["Si", 0.5, 0.25, 0.1732], ["Si", 0.75, 0.0, 0.1732], ["Si", 0.5, 0.75, 0.1732], ["Si", 0.75, 0.5, 0.1732], ["Si", 0.125, 0.125, 0.1299], ["Si", 0.375, 0.375, 0.1299], ["Si", 0.125, 0.625, 0.1299], ["Si", 0.375, 0.875, 0.1299], ["Si", 0.625, 0.125, 0.1299], ["Si", 0.875, 0.375, 0.1299], ["Si", 0.625, 0.625, 0.1299], ["Si", 0.875, 0.875, 0.1299], ["Si", 0.0034, 0.9968, 0.0869], ["Si", 0.2524, 0.2433, 0.0874], ["Si", 0.9967, 0.5093, 0.0882], ["Si", 0.248, 0.7501, 0.0862], ["Si", 0.4957, 0.0037, 0.0829], ["Si", 0.7458, 0.2478, 0.0869], ["Si", 0.5084, 0.4959, 0.0867], ["Si", 0.7441, 0.752, 0.0841], ["Si", 0.1308, 0.3834, 0.0517], ["Si", 0.3568, 0.118, 0.0364], ["Si", 0.1194, 0.8698, 0.0402], ["Si", 0.385, 0.6277, 0.047], ["Si", 0.6172, 0.36, 0.0398], ["Si", 0.8731, 0.1202, 0.0467], ["Si", 0.6223, 0.8808, 0.0379], ["Si", 0.8735, 0.6267, 0.0408], ["Si", 0.9957, 0.2653, 0.0138], ["Si", 0.2446, 0.9686, 0.9889], ["Si", 0.9732, 0.7738, 0.9956], ["Si", 0.2757, 0.4834, 0.009], ["Si", 0.457, 0.2664, 0.9943], ["Si", 0.7746, 0.9911, 0.997], ["Si", 0.466, 0.7731, 0.9988], ["Si", 0.7793, 0.4617, 0.0055], ["Ta", 0.9205, 0.4373, 0.5249], ["O", 0.9959, 0.4999, 0.7595], ["Ta", 0.9346, 0.4935, 0.8147], ["O", 0.6315, 0.3115, 0.8045], ["Ta", 0.1303, 0.6262, 0.519], ["N", 0.1053, 0.8817, 0.7221], ["O", 0.9398, 0.2843, 0.5569], ["Ta", 0.3083, 0.6319, 0.7364], ["O", 0.0052, 0.165, 0.65], ["O", 0.5437, 0.0711, 0.777], ["O", 0.0154, 0.8061, 0.6503], ["O", 0.7476, 0.7359, 0.9232], ["O", 0.5916, 0.1159, 0.86], ["Ta", 0.1027, 0.1715, 0.9214], ["O", 0.0939, 0.1992, 0.9818], ["Ta", 0.2964, 0.74, 0.8302], ["Ta", 0.2118, 0.9557, 0.7651], ["O", 0.6728, 0.1706, 0.706], ["Ta", 0.114, 0.9214, 0.8819], ["O", 0.7691, 0.4776, 0.7975], ["O", 0.0953, 0.1088, 0.5868], ["O", 0.5771, 0.5699, 0.8875], ["O", 0.9785, 0.9697, 0.4787], ["O", 0.6418, 0.7934, 0.6132], ["O", 0.445, 0.758, 0.8564], ["O", 0.7779, 0.5109, 0.5388], ["O", 0.9425, 0.3001, 0.716], ["O", 0.9757, 0.6546, 0.8315], ["O", 0.264, 0.5963, 0.7962], ["N", 0.7442, 0.5439, 0.627], ["O", 0.0218, 0.4881, 0.9158], ["O", 0.592, 0.0644, 0.628], ["Ta", 0.9071, 0.1476, 0.5945], ["O", 0.1998, 0.8718, 0.5988], ["Ta", 0.4988, 0.1042, 0.717], ["O", 0.8784, 0.8861, 0.9845], ["N", 0.5544, 0.3446, 0.6284], ["O", 0.2271, 0.7121, 0.4763], ["Ta", 0.3735, 0.1553, 0.5172], ["O", 0.5424, 0.9173, 0.9146], ["Ta", 0.6634, 0.9218, 0.6516], ["N", 0.8817, 0.3777, 0.4609], ["O", 0.8124, 0.266, 0.6352], ["Ta", 0.6909, 0.637, 0.581], ["O", 0.8129, 0.7466, 0.5538], ["O", 0.2911, 0.2579, 0.4767], ["N", 0.8989, 0.0353, 0.7306], ["O", 0.5434, 0.9469, 0.6966], ["O", 0.1244, 0.126, 0.4434], ["O", 0.7213, 0.9503, 0.5088], ["O", 0.1862, 0.5337, 0.7131], ["Ta", 0.6458, 0.0976, 0.5194], ["O", 0.5028, 0.0781, 0.558], ["Ta", 0.7017, 0.3952, 0.6522], ["O", 0.7048, 0.7644, 0.8453], ["O", 0.4485, 0.54, 0.7294], ["N", 0.1751, 0.995, 0.9379], ["Ta", 0.1212, 0.9535, 0.5564], ["Ta", 0.4829, 0.1985, 0.61], ["N", 0.3602, 0.3853, 0.9774], ["O", 0.2881, 0.513, 0.9049], ["N", 0.2228, 0.2697, 0.8924], ["O", 0.3023, 0.1987, 0.596], ["Ta", 0.8489, 0.1599, 0.695], ["Ta", 0.6521, 0.4562, 0.8502], ["O", 0.9481, 0.2501, 0.9154], ["O", 0.2477, 0.0257, 0.5249], ["O", 0.6323, 0.632, 0.4456], ["Ta", 0.5892, 0.0836, 0.9201], ["O", 0.4686, 0.4786, 0.4738], ["Ta", 0.8516, 0.4003, 0.9181], ["N", 0.4908, 0.0803, 0.4785], ["Ta", 0.1564, 0.2194, 0.8257], ["Ta", 0.8737, 0.8579, 0.5147], ["O", 0.2964, 0.7348, 0.6845], ["Ta", 0.1882, 0.1709, 0.6412], ["Ta", 0.0951, 0.3837, 0.7264], ["O", 0.2193, 0.0173, 0.6628], ["O", 0.3556, 0.866, 0.9825], ["O", 0.0253, 0.5381, 0.5596], ["N", 0.4573, 0.2973, 0.5462], ["N", 0.0798, 0.0874, 0.8645], ["O", 0.5434, 0.5259, 0.805], ["O", 0.7178, 0.3261, 0.8894], ["N", 0.7244, 0.0721, 0.9548], ["O", 0.1911, 0.7335, 0.8833], ["N", 0.4776, 0.2093, 0.9431], ["Ta", 0.8436, 0.7201, 0.8725], ["O", 0.7158, 0.2083, 0.48], ["O", 0.7467, 0.492, 0.9559], ["Ta", 0.176, 0.846, 0.6656], ["O", 0.934, 0.9852, 0.5605], ["O", 0.3306, 0.1855, 0.822], ["O", 0.3384, 0.0414, 0.7384], ["O", 0.0287, 0.7259, 0.9495], ["O", 0.7467, 0.1386, 0.5666], ["O", 0.2704, 0.5337, 0.5379], ["O", 0.4702, 0.2836, 0.7499], ["Ta", 0.4335, 0.4708, 0.5321], ["N", 0.8209, 0.5268, 0.8729], ["O", 0.0539, 0.7947, 0.5311], ["O", 0.4066, 0.1687, 0.6679], ["O", 0.8264, 0.7685, 0.4664], ["O", 0.3757, 0.88, 0.4466], ["N", 0.0345, 0.5383, 0.4801], ["O", 0.3256, 0.7961, 0.768], ["O", 0.8941, 0.3615, 0.989], ["O", 0.0271, 0.3502, 0.8326], ["O", 0.1777, 0.3175, 0.7708], ["Ta", 0.1431, 0.6013, 0.9245], ["O", 0.9526, 0.8601, 0.8791], ["Ta", 0.3675, 0.3544, 0.9117], ["Ta", 0.5804, 0.7437, 0.9013], ["Ta", 0.569, 0.4261, 0.7567], ["O", 0.193, 0.579, 0.9802], ["O", 0.7615, 0.8202, 0.6949], ["O", 0.5093, 0.704, 0.9549], ["O", 0.6819, 0.437, 0.7115], ["Ta", 0.5062, 0.1921, 0.816], ["N", 0.5372, 0.5769, 0.5611], ["Ta", 0.9111, 0.8988, 0.6929], ["N", 0.8325, 0.0091, 0.6485], ["N", 0.2084, 0.8986, 0.8274], ["O", 0.4802, 0.351, 0.8655], ["O", 0.1804, 0.3057, 0.6783], ["O", 0.1215, 0.0937, 0.7841]]}, "definitions": "The barrier for holes is the channel's valence edge less the insulator's, and that for electrons is the insulator's conduction edge less the channel's. By our own rule, the glass's valence edge passes over one filled level for every 20 anions, which in oxides usually puts it 0.2 to 0.7 eV under the highest, and with nitrogen can put it further. Its conduction edge passes over up to as many empty levels that are spread over fewer than ten atoms.", "run_times": ["r²SCAN and HSE06 on the channel's crystal in our DFT code (8 atoms): 26 s on 16 vCPUs (Intel Xeon).", "melt, quench and vibrations of the glass with PET-MAD, 6 runs (98 atoms): 875 to 1,927 s each on 4 vCPUs (AMD EPYC, Intel Xeon).", "r²SCAN relaxation of the glass in our DFT code, 6 runs (98 atoms): 231 to 606 s each on 16 vCPUs (AMD EPYC, Intel Xeon).", "levels of the glass in our DFT code, once with HSE06 and twice with dielectric-dependent PBE0, 6 runs (98 atoms): 158 to 317 s each on 16 vCPUs (AMD EPYC).", "melt and quench of the insulator on the channel with PET-MAD, 10 runs (214 atoms): 922 to 1,298 s each on 16 vCPUs (AMD EPYC).", "r²SCAN relaxation of the stack in our DFT code, 10 runs (214 atoms): 114 to 263 s each on 16 vCPUs (AMD EPYC, Intel Xeon)."]}